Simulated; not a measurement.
{"property": "capture of carriers at a defect's level", "host": "crystalline InGaZnO₄, with Ga and Zn ordered in rows", "formula": "InGaZnO4", "space_group": "P2/m", "defect": "P on a site of O", "symbol": "P_O", "level": "(+1/0)", "lies_on": "site 3 of O's 4 kinds (2 Ga and 2 Zn at a mean 2.03 Å in the crystal)", "method": "Every value is calculated by DFT, and not measured, in our plane-wave PAW DFT code. Each is under its method's name: the screened hybrid HSE06; DD-r²SCAN, which is r²SCAN with a share of 1/ε∞ = 0.247 of unscreened exact exchange; the middle-range hybrid HISS; or plain r²SCAN, whose gap is too narrow. The cell has 168 sites, on r²SCAN's lattice, with one mean-value k-point and smooth cutoffs centred on 510 eV (HSE06 and HISS) and 540 eV (DD-r²SCAN and r²SCAN). Each charge's start came from a search of many sites, shapes and spins in r²SCAN and HSE06. HSE06 relaxed those starts. To find two states that a downhill path joins, one charge's structure is then given the other charge and relaxed. Each method relaxed both states at those spins, and followed each along the line through the minima, with closed shells kept unpolarised. Lower electronic states were searched for at both minima's structures, and not at the other points. The points take a looser SCF tolerance than the default, which moved a test's energy by under 0.2 meV. Where the carrier leaves its orbital on the defect, the difference of the two curves is extended as a straight line. Levels have Kumagai and Oba's correction (Phys. Rev. B 89, 195205), and count from that method's own band edges. The ions beyond the cell are added, as a second vibration that a point charge displaces, to the relaxation energies, Huang–Rhys factors, light, barriers and cross-sections. Cross-sections follow Alkauskas, Yan and Van de Walle (Phys. Rev. B 90, 075202), on each method's anharmonic curves. All take HSE06's electron–phonon coupling with the bands within 26 meV of the edge, uncorrected for the cell's charge, and a point charge's Sommerfeld factor at HSE06's harmonic mean mass. That analysis is by our own code. There is no spin–orbit coupling, dispersion term, vibrational entropy or narrowing of the gap by vibrations.", "lab_check": {"result": "This kind missed most of the marks that were set before it was compared with measurements. Only its levels passed. The figures are HSE06's, mostly for Si, Ge and GaN, and no gate oxide or silicon nitride was checked.", "levels": "Passed in HSE06 and DD-r²SCAN, and missed in the other two. 55 of 57 were found, and missed by 0.13 eV on average (10% of the gap), and by up to 0.67. DD-r²SCAN's missed by 0.13, HISS's by 0.18 and r²SCAN's by 0.28. Differences within a host missed by 0.14 eV, which is 90% of their mean size, though those over 0.2 eV had the right sign in 93% of pairs. The only three in oxides (Ga₂O₃ and ZnO) were all about 0.4 eV too shallow (34 to 71% of their depth). HSE06's gaps of GaN and AlN are 8% too narrow, and the other hybrids' 5 to 16% too wide. Oxides' gaps may be further off.", "relaxation_energies": "Missed. 20 were too large by 0.17 eV on average (53% of the measured mean), as an offset and not a factor, and the other hybrids' were larger still. In GaN about 0.07 eV of that comes from how the measured ones are defined. Changes within a host were good to 28%, and those over 0.1 eV had the right sign in 96% of pairs. Ten phonon energies were 37% too low, largely as they leave out the ions beyond the cell.", "light": "Missed. All 16 energies were too low, by 0.45 eV on average (17%; DD-r²SCAN's missed by 12% and HISS's by 11%) and by up to 1.3 in ZnO, though changes over 0.2 eV within a host all had the right sign. Ten widths in GaN were within 11% on average, but their order was unreliable.", "cross_sections": "Missed badly. 30 of 44 got a value. The 16 that release under three times their relaxation energy were off by a median factor of 10, and by up to 10⁵. The other 14 were off by a median factor of about 6,000, and by up to 10¹⁰ or more, nearly all too low, as were all 7 at attractive centres.", "barriers": "Missed. The cross-sections' own had a value for only 11, which missed by 0.02 eV on average, or as much as their size. Of the 16 classical barriers on the curves, 8 were under 0.1 eV, and the rest were 0.12 to 2.3 eV. So a high barrier or a small cross-section here doesn't show that the real capture is slow."}, "known_error": "A random sample, of 69 levels of 25 defects, was repeated in HSE06 in a cell about twice as large, at one k-point. In gaps over 2 eV the levels moved by 0.3% of the gap on average, the relaxation energies by 1.5% of their mean and the barriers by 5% of theirs. In narrower gaps those were 1.3%, 7% and 27%, the last mostly in a few cases. Cross-sections typically moved under twofold, but at worst by over 10⁵ (in Ge). By the later, fuller set of those repeats, about one in nine distances between the minima, and one in seven Huang–Rhys factors, moved by 10% or more. Searching 26 crossings in all coordinates changed their barriers by about 20% of their mean, and lowered 5 by over 0.1 eV. In a small cell, VASP's HSE06 repeated 172 sums of the two relaxation energies to 0.3% of their mean in the wider gaps, and to 0.5% in the narrower. In one more it ended in another electronic state, and was 55% higher. A barrier that rests on an extended curve is rough. Searching 47 defects again, with three times the random moves, found a state that was over 0.1 eV lower at 5 of their 154 stable charges (3%), all in oxides.", "definitions": "Q is the mass-weighted distance along the straight line from the higher charge's minimum (x = 0) to the lower's (x = 1). A charge's relaxation energy is its energy at the other's structure above its own minimum. Its phonon energy is from the cell's curvature along Q about that minimum, and its Huang–Rhys factor counts the phonons in its relaxation. A barrier on the curves is the least classical energy at which the two states meet, with the carrier at its band's edge. Tunnelling or a crossing off the line can make a real activation energy far lower, and a repulsive centre's field adds to it. Marcus's is (released − λ)²/4λ, for the mean relaxation energy λ, where the two are within twofold. A capture is inverted if it releases more than the final charge's relaxation energy. Light's energies are vertical ones, between the level and that band's edge. They're given where they lie in the gap and both charges keep the carrier on the defect, and don't show that it glows. A width is at half height, for a Gaussian. It takes one vibration along the line for all those in the cell, and so is narrower than they would give wherever soft and stiff ones both take part. A cross-section is for direct capture by many phonons alone, into one final structure, and is the coefficient over √(3kT/m), with the density-of-states mass. It leaves out capture through excited or hydrogen-like states, other vibrations, Auger capture and light, so a real one can be far larger. The carrier is taken to be in its band, though many oxides trap holes by themselves. A host's atom between the sites, with an empty site beside it, has sometimes just swung aside by about 1 Å, with its bonds whole. A small v is a vacancy.", "notes_with_values_in_HSE06_unless_they_name_another_method": ["Some of these results are doubtful; see the notes after them."], "band_gap_eV": {"HSE06": 3.02, "DD-r²SCAN": 4.08, "HISS": 4.04, "r²SCAN": 1.79}, "level_above_valence_band_eV": {"HSE06": 2.24, "DD-r²SCAN": 2.65, "HISS": 2.73, "r²SCAN": 1.14}, "distance_between_the_minima_u½Å": {"HSE06": 8.37, "DD-r²SCAN": 8.2, "HISS": 8.14, "r²SCAN": 8.48}, "longest_move_of_an_atom_Å": {"HSE06": 0.66, "DD-r²SCAN": 0.68, "HISS": 0.71, "r²SCAN": 0.66}, "part_of_each_relaxation_energy_from_ions_beyond_the_cell_eV": 0.26, "states": [{"charge": 1, "net_spin_μB": 0, "structure_in_HSE06": "One P lies 0.53 Å from a 4-fold site of O, with 1 O at 1.75 Å, 2 Ga at 2.17 to 2.32 Å and 2 Zn at 2.33 to 2.52 Å.", "relaxation_energy_eV": {"HSE06": 1.44, "DD-r²SCAN": 1.5, "HISS": 1.63, "r²SCAN": 1.0}, "phonon_energy_meV": {"HSE06": 32, "DD-r²SCAN": 34, "HISS": 36, "r²SCAN": 29}, "Huang_Rhys_factor": {"HSE06": 40.0, "DD-r²SCAN": 40.0, "HISS": 41.0, "r²SCAN": 30.0}}, {"charge": 0, "net_spin_μB": 1, "structure_in_HSE06": "One P lies on a 4-fold site of O, with 2 Ga at 2.21 to 2.22 Å and 2 Zn at 2.22 to 2.42 Å.", "relaxation_is_a_rough_one_from_an_extended_curve_in": "HSE06, DD-r²SCAN, HISS and r²SCAN", "relaxation_energy_eV": {"HSE06": 2.51, "DD-r²SCAN": 2.8, "HISS": 2.99, "r²SCAN": 2.3}, "phonon_energy_meV": {"HSE06": 20, "DD-r²SCAN": 22, "HISS": 23, "r²SCAN": 19}, "Huang_Rhys_factor": {"HSE06": 120.0, "DD-r²SCAN": 120.0, "HISS": 120.0, "r²SCAN": 110.0}}], "electron_capture": {"reaction": "P_O(+1) + e⁻ → P_O(0)", "centre": "attractive", "energy_released_eV": {"HSE06": 0.78, "DD-r²SCAN": 1.43, "HISS": 1.32, "r²SCAN": 0.65}, "barrier_rests_on_an_extended_curve_in": "DD-r²SCAN and HISS", "Marcus's_barrier_eV": {"HSE06": 0.18, "DD-r²SCAN": 0.06, "HISS": 0.11}, "absorbed_light_that_frees_the_carrier_eV": {"HSE06": 2.22, "DD-r²SCAN": 2.93, "HISS": 2.94, "r²SCAN": 1.65}, "doubts_on_the_cross_section": "The coupling along the line is very weak, as it is where symmetry forbids it, so other vibrations, or a band just past the edge, may carry the capture. An attractive centre often captures much faster through its hydrogen-like states.", "direct_multiphonon_cross_section_at_300_K_cm²": {"HSE06": 9.1e-23, "DD-r²SCAN": 6e-20, "HISS": 9.3e-22, "r²SCAN": 7.5e-22}, "its_range_among_the_hybrids_in_decades": 2.8, "in_HSE06": {"coupling_eV_per_u½Å": 0.0033, "coupling_taken_at": "P_O(0)", "Sommerfeld_factor_at_300_K": 6.9, "coefficient_at_300_K_cm³_per_s": 2.1e-15, "cross_section_cm²": {"150 K": "under 1e-24", "450 K": 1.5e-20}, "its_activation_energy_near_300_K_eV": 0.39}}, "hole_capture": {"reaction": "P_O(0) + h⁺ → P_O(+1)", "centre": "neutral", "energy_released_eV": {"HSE06": 2.24, "DD-r²SCAN": 2.65, "HISS": 2.73, "r²SCAN": 1.14}, "barrier_on_the_curves_eV": {"HSE06": "not found, as the level stops moving", "DD-r²SCAN": "not found, as the level stops moving", "HISS": "not found, as the level stops moving", "r²SCAN": 0.02}, "Marcus's_barrier_eV": {"HSE06": 0.01, "DD-r²SCAN": 0.03, "HISS": 0.02}, "emitted_light_eV": {"HSE06": 0.8, "DD-r²SCAN": 1.16, "HISS": 1.1, "r²SCAN": 0.15}, "its_width_at_0_K_eV": {"HSE06": 0.34, "DD-r²SCAN": 0.34, "HISS": 0.34}, "no_cross_section": "The curves give none."}, "agreement_between_methods": {"the_level_lies": {"in the gap's upper half": "HSE06, DD-r²SCAN, HISS and r²SCAN"}, "the_electron's_capture_is": {"not inverted": "HSE06, DD-r²SCAN, HISS and r²SCAN"}, "the_hole's_capture_is": {"inverted": "HSE06, DD-r²SCAN, HISS and r²SCAN"}, "range_of_λ_among_the_hybrids_as_percent_of_its_mean": 16}, "atoms_in_HSE06": {"orbital_that_takes_the_carrier": "By Löwdin's projections at x = 0.5 and one k-point, which can make like atoms differ, it has 52% on P1 (mostly p) and 17% on O1 (mostly p), and 1% on the half of the atoms that is furthest from the defect.", "bonds_and_near_distances_that_change_most_Å_from_+1_to_0": ["O1–P1 1.754 → 2.870", "O1–Zn3 2.373 → 1.946", "Ga3–O1 2.103 → 1.840", "Ga2–O2 2.325 → 2.573", "Ga3–O3 2.070 → 2.186", "Zn3–O4 2.263 → 2.372"], "columns": "atom | place at x = 0, in Å from the defect's middle | move to x = 1, in Å | moments at x = 0 and 1, in μB | Bader charges likewise", "nearest_atoms": ["P1 | 0.00 0.00 0.00 | 0.07 0.47 -0.28 | 0.00 0.51 | -0.05 -0.72", "O1 | -0.12 -0.94 1.48 | 0.08 -0.56 0.32 | 0.00 0.07 | -1.41 -1.32", "Ga1 | -0.01 -1.91 -1.03 | -0.01 0.21 0.29 | 0.00 0.02 | 1.73 1.74", "Ga2 | -1.77 1.39 -0.58 | -0.08 0.10 -0.16 | 0.00 0.02 | 1.76 1.74", "Zn1 | 1.76 1.40 -0.60 | 0.18 0.15 -0.16 | 0.00 0.03 | 1.21 1.19", "Zn2 | 0.01 0.89 2.36 | 0.03 -0.43 -0.22 | 0.00 0.09 | 1.32 1.29", "O2 | -1.74 1.46 1.75 | 0.04 -0.09 0.08 | 0.00 0.07 | -1.33 -1.32", "O3 | -1.59 -2.52 -0.23 | -0.03 0.05 -0.01 | 0.00 0.00 | -1.32 -1.33", "O4 | 1.59 -2.59 -0.33 | 0.02 0.06 -0.04 | 0.00 0.00 | -1.32 -1.34", "Ga3 | -1.64 -2.35 1.83 | 0.01 -0.07 0.11 | 0.00 0.00 | 1.98 1.99", "Zn3 | 1.70 -2.40 1.93 | -0.03 -0.02 0.08 | 0.00 0.00 | 1.36 1.36"]}, "curves_in_HSE06": {"columns": "x | Q in u½Å | the cell's energy in eV above its own minimum, of P_O(+1) | of P_O(0). Brackets mark a point that the curve leaves out, as one charge's electrons are changing their state there or before it, and a dash one that wasn't obtained.", "points": ["-0.39 | -3.26 | 2.669 | (4.015)", "-0.31 | -2.62 | 1.452 | (2.807)", "-0.23 | -1.88 | 0.621 | (1.985)", "-0.18 | -1.48 | 0.346 | (1.715)", "0.00 | 0.00 | 0.000 | (1.382)", "0.17 | 1.39 | 0.150 | (1.505)", "0.33 | 2.79 | 0.426 | 1.154", "0.50 | 4.18 | 0.679 | 0.700", "0.67 | 5.58 | 0.864 | 0.334", "0.83 | 6.97 | 1.007 | 0.090", "1.00 | 8.37 | 1.178 | 0.000", "1.21 | 10.14 | 1.558 | 0.164", "1.40 | 11.73 | 2.133 | 0.612", "1.60 | 13.39 | 3.014 | 1.402", "1.81 | 15.15 | 4.269 | 2.593"]}, "host_crystal": {"primitive_cell_Å": ["6.6346 0.0248 0.0275", "-1.6479 2.8543 0.0000", "1.6985 0.9806 8.6074"], "supercell_matrix": [[-2, -3, 1], [0, 3, -1], [-1, -3, -1]], "nearest_image_Å": 13.2, "means_over_directions_in_r²SCAN": {"optical_permittivity": 4.05, "static_permittivity": 11.9, "mean_longitudinal_optical_phonon_meV": 70}, "masses_of_one_band_and_valley_in_HSE06": {"electron": {"density_of_states": 0.25, "harmonic_mean": 0.25}, "hole": {"density_of_states": 2.1, "harmonic_mean": 1.7}}}, "notes_on_the_results": {"notes_with_values_in_HSE06_unless_they_name_another_method": ["This P_O(+1) lies 0.38 eV above the lowest that was found at that charge, and so is metastable. The level between the two charges' lowest states is at 2.61 eV from the valence band's edge.", "P_O(0) is never the lowest charge (a negative U), by at least 0.05 eV: +1 and -1 are equal at 2.56 eV from the valence band's edge, though their lowest states and its own aren't all on one kind of site.", "In HSE06, DD-r²SCAN and HISS the level stops moving along the line before it reaches the valence band. An excited state, which an extended curve may follow, or other motions could still take it there, so this doesn't show that holes are captured slowly.", "In HSE06, DD-r²SCAN, HISS and r²SCAN an atom moves by over 0.6 Å, so one straight vibration describes the change only roughly."]}, "run_times": ["HSE06 relaxation and search for lower electronic states in our DFT code, 4 runs (168 atoms): 24 to 30 s each on one H100.", "HSE06 in our DFT code: both charges' relaxations, the points of both curves, and the searches for lower electronic states (168 atoms): 263 s on one H100.", "HSE06 relaxation of the perfect supercell, and band edges in the primitive cell, in our DFT code (168 atoms): 20 s on one H200.", "HSE06 electron–phonon couplings with the band edges in our DFT code (168 atoms): 112 s on one H100.", "DD-r²SCAN in our DFT code: both charges' relaxations, the points of both curves, and the searches for lower electronic states (168 atoms): 389 s on one H100.", "DD-r²SCAN relaxation of the perfect supercell, and band edges in the primitive cell, in our DFT code (168 atoms): 27 s on one H200.", "HISS in our DFT code: both charges' relaxations, the points of both curves, and the searches for lower electronic states (168 atoms): 345 s on one H100.", "HISS relaxation of the perfect supercell, and band edges in the primitive cell, in our DFT code (168 atoms): 41 s on one H200.", "r²SCAN in our DFT code: both charges' relaxations, the points of both curves, and the searches for lower electronic states (168 atoms): 1,635 s on 32 vCPUs (AMD EPYC).", "r²SCAN relaxation of the perfect supercell, and band edges in the primitive cell, in our DFT code (168 atoms): 18 s on 32 vCPUs (AMD EPYC)."]}